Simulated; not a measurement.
{"formula": "YInGaSn", "space_group": "Pmmm", "property": "Mössbauer parameters", "of": {"nucleus": "119Sn"}, "method": {"name": "r²SCAN", "program": "dft", "known_error": "In our tests its isomer shifts missed 27 measured ones by 0.12 mm/s on average, and its splittings were typically a quarter off, and too large for tin(II)."}, "notes": ["The parameters are for atoms at rest. Velocities are for the γ ray of 23.87 keV. The splitting has the sign of eQVzz, for the excited level's tabulated quadrupole moment Q of −132 mb (Stone, IAEA, INDC(NDS)-0833, 2021).", "The isomer shift is against CaSnO₃ or SnO₂, from the density at the nucleus by a straight line that is fitted to the measured shifts of 27 sites. How well it ranks similar crystals hasn't been tested.", "Spin–orbit coupling is left out, which can move the gradients at and beside In and Sn. In our tests it moved some heavy elements' by next to nothing, and Bi's in Bi₂Se₃ by over half.", "The remaining notes are on the crystal's structure and ground state.", "r²SCAN puts grey tin, the reference for Sn, about 0.1 eV per atom too far below white tin, the metal (against the real difference in Mehl et al., arXiv:2010.07168). So a metal's formation energy can be about 0.1 eV too high for each Sn atom, as our fit to measured intermetallics also finds, with a wide scatter. That changes its energy above the hull only where elemental Sn is a competing phase."], "values": {"sites": {"Sn": {"isomer_shift_mm_per_s": 2.18, "quadrupole_splitting_mm_per_s": -1.23, "Vzz_1e21_V_per_m2": 14.9, "asymmetry": 0.02, "Vzz_axis": "along b"}}}, "structure": {"cell": {"a": 4.37, "b": 4.473, "c": 4.766}, "sites": [["Y", "1a", 0, 0, 0], ["In", "1g", 0, 0.5, 0.5], ["Ga", "1f", 0.5, 0.5, 0], ["Sn", "1d", 0.5, 0, 0.5]], "relaxed_in": "r²SCAN", "starting_structure": "a calculated one from the Alexandria database"}, "ground_state": {"method": "r²SCAN", "program": "dft", "energy_above_hull_meV_per_atom": 59, "magnetic_order": "none"}, "notes_on_the_results": {"notes": ["By Löwdin's projections, Sn's valence shell holds 1.34 s and 2.60 p electrons, of which the p orbital along the axis of Vzz holds 0.75 electrons, and the two across it 0.93 each on average. These counts move charge from anions to cations, so they compare only between sites with like neighbours, and to about 0.03 electron. In our tests an imbalance of under 0.2 electron followed the gradient poorly. In a few test crystals an s electron was worth about +3.6 mm/s of shift, and a p electron −0.4."]}, "run_times": {"this_property": ["r²SCAN single point with electric field gradients, 2 runs (4 atoms): 13 s (4,056 k-points) and 27 s (10,944 k-points) on 16 vCPUs (AMD EPYC).", "r²SCAN single point (4 atoms, 2,200 k-points): 25 s on 4 vCPUs (AMD EPYC).", "Together these used 12 vCPU-minutes."]}}